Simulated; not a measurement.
{"formula": "CaAgSb", "space_group": "Pnma", "property": "Bader charges", "method": {"name": "r²SCAN, with Bader's analysis of the density", "program": "our DFT code", "known_error": "In our tests on over 100 crystals, our DFT code's and VASP's mean charges of an element differed by 0.01 e in the median, and by about 0.3 e at most, in perchlorates, where our DFT code's match a calculation with all the electrons."}, "notes": ["A Bader charge is not an oxidation state: in a salt it's usually smaller, and in an alloy it also counts how the atoms share the space.", "Our own script averages the atoms' charges, and gives any maximum of the density on a bond between two like atoms of a non-metal or metalloid to those atoms.", "The values leave out spin–orbit coupling.", "The remaining notes are on the crystal's structure and ground state.", "A real form can lie above another if it is made at high pressure or temperature. DFT can also misrank two forms, as r²SCAN puts rutile above anatase, and hcp Co above bcc."], "caution": "The crystal's structure or ground state is in some doubt; see the notes after the results.", "values": {"mean_charges_e": {"Ca": 1.41, "Ag": -0.25, "Sb": -1.16}, "mean_basin_volumes_Å3": {"Ca": 14.8, "Ag": 23.3, "Sb": 36.8}}, "structure": {"cell": {"a": 7.713, "b": 4.586, "c": 8.47}, "sites": [["Ca", "4c", 0.0222, 0.25, 0.1932], ["Ag", "4c", 0.1381, 0.25, 0.5634], ["Sb", "4c", 0.2566, 0.25, 0.8847]], "relaxed_in": "r²SCAN", "starting_structure": "a measured one from the Crystallography Open Database"}, "ground_state": {"method": "r²SCAN", "program": "our DFT code", "energy_above_hull_meV_per_atom": 7, "magnetic_order": "none"}, "notes_on_the_results": {"notes": ["The remaining notes are on the crystal's structure and ground state.", "The crystal lies 7 meV per atom above another structure of this formula, one built by analogy with a form of CaAgAs, in space group P-62m.", "In r²SCAN, a gap as narrow as this crystal's is often half the real one, or less."]}, "run_times": {"this_property": ["Our DFT code, r²SCAN single point with Bader charges (12 atoms, 144 k-points): 15 s on 4 vCPUs (AMD EPYC)."]}}